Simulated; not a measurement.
{"formula": "Sr2MgPt3Ge4", "space_group": "P-4m2", "property": "electric field gradients and quadrupole couplings", "method": {"name": "r²SCAN", "program": "dft", "known_error": "These runs use's own PAW data, which differ from the ground state's."}, "notes": ["The gradients are for atoms at rest. Vzz is the tensor's principal value of largest size. A coupling is the size of eQVzz/h, for the isotope's tabulated quadrupole moment Q (Stone, IAEA, INDC(NDS)-0833, 2021). A site's number counts its element's sites in the structure's order.", "Spin–orbit coupling is left out, which can move the gradients at and beside Pt. In our tests it moved some heavy elements' by next to nothing, and Bi's in Bi₂Se₃ by over half."], "caution": "Some of these results are doubtful; see the notes after them.", "structure": {"cell": {"a": 4.385, "c": 10.521}, "sites": [["Sr", "2g", 0, 0.5, 0.256], ["Mg", "1a", 0, 0, 0], ["Pt", "1b", 0.5, 0.5, 0], ["Pt", "2g", 0, 0.5, 0.6175], ["Ge", "1c", 0.5, 0.5, 0.5], ["Ge", "1d", 0, 0, 0.5], ["Ge", "2g", 0, 0.5, 0.8576]], "relaxed_in": "r²SCAN", "starting_structure": "a calculated one from the Alexandria database"}, "values": {"sites": {"Sr": {"Vzz_1e21_V_per_m2": 2.52, "asymmetry": 0.47, "isotope": "87Sr", "quadrupole_coupling_size_MHz": 18.6, "highest_NQR_line_MHz": 3.04}, "Mg": {"Vzz_1e21_V_per_m2": -0.2, "asymmetry": 0.0, "isotope": "25Mg", "quadrupole_coupling_size_MHz": 0.972, "highest_NQR_line_MHz": 0.292}, "Pt1": {"Vzz_1e21_V_per_m2": 0.94, "asymmetry": 0.0, "Vzz_axis": "along c"}, "Pt2": {"Vzz_1e21_V_per_m2": -4.09, "asymmetry": 0.24, "Vzz_axis": "along c (towards a neighbouring Ge)"}, "Ge1": {"Vzz_1e21_V_per_m2": -5.56, "asymmetry": 0.0, "isotope": "73Ge", "quadrupole_coupling_size_MHz": 26.3, "highest_NQR_line_MHz": 4.39}, "Ge2": {"Vzz_1e21_V_per_m2": -6.5, "asymmetry": 0.0, "isotope": "73Ge", "quadrupole_coupling_size_MHz": 30.8, "highest_NQR_line_MHz": 5.13}, "Ge3": {"Vzz_1e21_V_per_m2": -5.84, "asymmetry": 0.12, "isotope": "73Ge", "quadrupole_coupling_size_MHz": 27.7, "highest_NQR_line_MHz": 4.6}}}, "ground_state": {"method": "r²SCAN", "program": "dft", "energy_above_hull_meV_per_atom": 43, "magnetic_order": "none"}, "notes_on_the_results": {"notes": ["At Pt1, a coarser mesh of k-points changes the gradient by 21%.", "By Löwdin's projections in the DFT code, Pt1's d orbitals hold 9.08 electrons, and dxy + dx²−y² − (dxz + dyz)/2 − dz² is +0.03, with z along the axis of Vzz; Pt2's d orbitals hold 8.95 electrons, and dxy + dx²−y² − (dxz + dyz)/2 − dz² is −0.07, with z along the axis of Vzz. These counts move charge from anions to cations, so they compare only between sites with like neighbours, and to about 0.03 electron. A positive imbalance makes Vzz more positive, but uneven p orbitals, which aren't counted, often outweigh it.", "The gradient at Pt1 and Pt2 is what is left of large parts that cancel.", "At Sr, Mg, Ge1, Ge2 and Ge3, a coarser mesh of k-points may change the gradient by up to a quarter, or by 0.04 × 10²¹ V/m² where it is small.", "We haven't compared a gradient at Pt1 and Pt2 with measurement, so the known error doesn't cover it."]}, "run_times": {"this_property": ["r²SCAN single point with electric field gradients (10 atoms, 1,960 k-points): 79 s on 4 vCPUs (Intel Xeon).", "r²SCAN single point with electric field gradients on a coarser k-mesh as a check (10 atoms, 968 k-points): 58 s on 4 vCPUs (Intel Xeon).", "r²SCAN single point (10 atoms, 432 k-points): 39 s on 4 vCPUs (AMD EPYC).", "Together these used 12 vCPU-minutes."]}}